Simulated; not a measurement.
{"material": "amorphous SiZrO₄ on monolayer MoTe₂", "family": "amorphous insulators on monolayer channels", "design": {"channel": "MoTe2", "host": "Zr", "guest": "Si", "share": 0.5, "nitrogen": 0}, "what": "one cell of amorphous SiZrO₄", "formula": "Zr18O72Si18", "method": "Quenched from the melt with the learned potential PET-MAD, which also gave the vibrations, and relaxed with its cell in r²SCAN (our DFT code). The gap with vibrations is from one snapshot, so its difference from the gap at rest is noisy. A gap is at Γ. It passes over one filled level for every 20 anions, and up to as many empty ones that are spread over fewer than ten atoms. The optical permittivity is from r²SCAN in VASP.", "check_against_measurements": {"summary": "This method failed its check, against 20 barriers for holes by photoemission on MoS₂ and WS₂ of one or more layers. A change of insulator was 1.31 eV off (root mean square), where 0.5 was allowed and predicting no change gives 1.28. The values were 1.0 eV off, and the worst, one each of TiO₂ and ZnO, 2.5 eV. Three changes of channel on silica were 0.95 eV off, against 0.57. Six conduction edges by internal photoemission were from 0.4 eV too low to 1.4 eV too high. These figures are from before hydrogen was tethered to the anions in the melt. The channel's gap, which the barrier for electrons subtracts, is unchecked, as are the density, the permittivity and the bonds.", "properties": {}}, "caveats": ["By our own rule, a cell is partly crystallised if its cations' strongest Bragg peak is over half a perfect crystal's. Glassy ones have 0.15 to 0.4 of it, and some lie between.", "The hybrid's gaps of these glasses can miss those of real films by about 2 eV either way. Silica's is 9.9 eV against a measured 8.9 (Afanas'ev and Stesmans, 2000)."], "quench_ps": 13.8, "partly_crystallised": false, "density_g_cm3": 3.201, "optical_permittivity_zz": 2.848, "gap_ev": {"r2scan": 4.648, "hse06": 5.776, "dielectric_dependent_pbe0": 7.546, "dielectric_dependent_pbe0_with_vibrations": 7.42}, "cations": {"Si": {"anions_around": 4.0, "median_bond_angstrom": 1.622}, "Zr": {"anions_around": 5.611, "median_bond_angstrom": 2.083}}, "largest_force_left_ev_angstrom": 0.029, "structure_from_learned_potential": {"lattice_angstrom": [[11.956, 0.0, 0.0], [0.0, 11.956, 0.0], [0.0, 0.0, 11.956]], "sites_fractional": [["O", 0.9227, 0.4114, 0.2987], ["O", 0.6936, 0.9652, 0.2025], ["Si", 0.8261, 0.1162, 0.9398], ["O", 0.2535, 0.1714, 0.1218], ["O", 0.3901, 0.1575, 0.721], ["O", 0.6403, 0.6394, 0.9573], ["O", 0.2671, 0.9031, 0.0655], ["O", 0.9213, 0.0772, 0.0374], ["O", 0.8492, 0.1445, 0.2793], ["Zr", 0.6837, 0.3602, 0.7138], ["O", 0.5911, 0.0978, 0.3794], ["Zr", 0.8805, 0.8711, 0.8207], ["O", 0.8456, 0.8568, 0.9984], ["O", 0.1015, 0.1441, 0.3153], ["O", 0.8881, 0.0553, 0.5903], ["O", 0.8564, 0.7166, 0.5365], ["O", 0.0403, 0.5219, 0.1527], ["O", 0.9702, 0.238, 0.7024], ["Zr", 0.785, 0.3815, 0.9851], ["O", 0.8043, 0.8998, 0.4173], ["O", 0.0665, 0.6882, 0.5322], ["O", 0.4128, 0.3177, 0.0192], ["Zr", 0.186, 0.5292, 0.8332], ["Si", 0.0928, 0.6142, 0.0698], ["Zr", 0.3411, 0.0144, 0.172], ["Si", 0.2716, 0.1299, 0.7795], ["O", 0.7581, 0.2241, 0.6647], ["O", 0.8504, 0.244, 0.9083], ["Zr", 0.7382, 0.0406, 0.338], ["O", 0.6212, 0.7928, 0.0875], ["Zr", 0.9934, 0.894, 0.0575], ["Zr", 0.1622, 0.8605, 0.7651], ["Zr", 0.5804, 0.2258, 0.998], ["Si", 0.4886, 0.1877, 0.3833], ["Si", 0.0934, 0.2939, 0.7038], ["O", 0.175, 0.1858, 0.7044], ["O", 0.1216, 0.3779, 0.8042], ["O", 0.9516, 0.6038, 0.7071], ["O", 0.9063, 0.3253, 0.1002], ["Si", 0.7387, 0.7304, 0.6211], ["O", 0.6692, 0.3168, 0.0919], ["O", 0.6418, 0.6914, 0.5335], ["Zr", 0.3108, 0.7582, 0.0002], ["Si", 0.6414, 0.5524, 0.486], ["O", 0.461, 0.7926, 0.9262], ["O", 0.2193, 0.7349, 0.8605], ["O", 0.8205, 0.7274, 0.2054], ["Si", 0.8411, 0.592, 0.789], ["Si", 0.5407, 0.7159, 0.0028], ["O", 0.547, 0.3077, 0.3535], ["Si", 0.9564, 0.6235, 0.5731], ["O", 0.385, 0.1626, 0.2956], ["O", 0.0011, 0.8643, 0.6896], ["Si", 0.3375, 0.2032, 0.018], ["O", 0.6376, 0.331, 0.8786], ["O", 0.8944, 0.2444, 0.4951], ["O", 0.6109, 0.7926, 0.3078], ["O", 0.2335, 0.9695, 0.293], ["Zr", 0.7843, 0.6882, 0.0419], ["Zr", 0.9741, 0.1633, 0.179], ["O", 0.0352, 0.7368, 0.0895], ["O", 0.0782, 0.3028, 0.189], ["O", 0.2292, 0.7894, 0.6277], ["O", 0.539, 0.3061, 0.6697], ["O", 0.4738, 0.9221, 0.1945], ["O", 0.5209, 0.5143, 0.4369], ["Zr", 0.7565, 0.7318, 0.3509], ["Si", 0.9845, 0.4039, 0.1804], ["O", 0.1451, 0.3746, 0.3874], ["O", 0.0485, 0.9496, 0.4266], ["O", 0.4781, 0.4724, 0.2159], ["O", 0.438, 0.1108, 0.0383], ["O", 0.2009, 0.5678, 0.6648], ["Zr", 0.9835, 0.3716, 0.4453], ["O", 0.2641, 0.6078, 0.4741], ["Si", 0.5964, 0.8702, 0.1983], ["Si", 0.1991, 0.6708, 0.5733], ["O", 0.336, 0.3515, 0.6166], ["Si", 0.4256, 0.2506, 0.6277], ["O", 0.442, 0.6529, 0.074], ["Si", 0.8781, 0.1887, 0.6172], ["O", 0.3212, 0.5121, 0.9177], ["O", 0.438, 0.1866, 0.5091], ["O", 0.8079, 0.4655, 0.8196], ["O", 0.2281, 0.6294, 0.0901], ["Zr", 0.2483, 0.4411, 0.5112], ["O", 0.2612, 0.4043, 0.167], ["O", 0.7258, 0.5718, 0.3823], ["Zr", 0.3707, 0.4863, 0.0826], ["O", 0.0401, 0.8938, 0.8974], ["O", 0.8452, 0.0277, 0.8374], ["O", 0.9304, 0.5114, 0.5106], ["O", 0.8615, 0.6922, 0.8783], ["O", 0.3508, 0.3874, 0.379], ["O", 0.2479, 0.997, 0.7851], ["O", 0.7705, 0.8502, 0.6737], ["Si", 0.4787, 0.4256, 0.3407], ["O", 0.2695, 0.1848, 0.9034], ["O", 0.0283, 0.985, 0.2046], ["Si", 0.108, 0.0071, 0.3185], ["O", 0.735, 0.6388, 0.7176], ["O", 0.6833, 0.4711, 0.5837], ["O", 0.6961, 0.1059, 0.9794], ["Zr", 0.2366, 0.2828, 0.2704], ["O", 0.1032, 0.3642, 0.5866], ["O", 0.825, 0.5326, 0.0494], ["Zr", 0.9313, 0.9103, 0.5374], ["O", 0.0704, 0.5714, 0.9437]]}, "structure_after_r2scan": {"lattice_angstrom": [[12.092, -0.155, -0.11], [-0.155, 11.67, 0.081], [-0.11, 0.081, 12.134]], "sites_fractional": [["O", 0.9295, 0.4106, 0.3004], ["O", 0.6783, 0.9727, 0.213], ["Si", 0.8286, 0.1156, 0.9394], ["O", 0.2556, 0.1704, 0.1235], ["O", 0.387, 0.1596, 0.7214], ["O", 0.6354, 0.6658, 0.941], ["O", 0.2538, 0.9089, 0.0693], ["O", 0.9251, 0.0791, 0.0359], ["O", 0.849, 0.1414, 0.2788], ["Zr", 0.6865, 0.3564, 0.7163], ["O", 0.5873, 0.0974, 0.3875], ["Zr", 0.8877, 0.8731, 0.8168], ["O", 0.8567, 0.8597, 0.9949], ["O", 0.1007, 0.1433, 0.3152], ["O", 0.8838, 0.05, 0.5894], ["O", 0.8607, 0.7115, 0.5373], ["O", 0.0403, 0.528, 0.1541], ["O", 0.9692, 0.234, 0.6983], ["Zr", 0.7836, 0.3803, 0.9872], ["O", 0.8005, 0.8966, 0.4157], ["O", 0.0675, 0.6891, 0.5362], ["O", 0.4182, 0.3195, 0.0258], ["Zr", 0.1853, 0.5306, 0.8337], ["Si", 0.0974, 0.6148, 0.0666], ["Zr", 0.3359, 0.012, 0.1818], ["Si", 0.2741, 0.1308, 0.7852], ["O", 0.7571, 0.2182, 0.6676], ["O", 0.8528, 0.2474, 0.9089], ["Zr", 0.7339, 0.0443, 0.3458], ["O", 0.6175, 0.8029, 0.0871], ["Zr", 0.0058, 0.8996, 0.0516], ["Zr", 0.1631, 0.8611, 0.7632], ["Zr", 0.5826, 0.2153, 0.9986], ["Si", 0.4856, 0.1861, 0.388], ["Si", 0.0931, 0.2894, 0.7023], ["O", 0.172, 0.1794, 0.7131], ["O", 0.1185, 0.3773, 0.7995], ["O", 0.9543, 0.6025, 0.7098], ["O", 0.9027, 0.3279, 0.105], ["Si", 0.7445, 0.7269, 0.6169], ["O", 0.6702, 0.309, 0.0924], ["O", 0.6479, 0.6886, 0.5298], ["Zr", 0.3084, 0.769, 0.0001], ["Si", 0.645, 0.5479, 0.4849], ["O", 0.4544, 0.8177, 0.9302], ["O", 0.2182, 0.7345, 0.8615], ["O", 0.814, 0.7311, 0.1984], ["Si", 0.8444, 0.5913, 0.7885], ["Si", 0.5374, 0.7337, 0.9952], ["O", 0.5419, 0.3096, 0.3531], ["Si", 0.9595, 0.6196, 0.5768], ["O", 0.3816, 0.1578, 0.3015], ["O", 0.0045, 0.865, 0.6868], ["Si", 0.3408, 0.2028, 0.0234], ["O", 0.6393, 0.3245, 0.8804], ["O", 0.8848, 0.2422, 0.4948], ["O", 0.6074, 0.7805, 0.3032], ["O", 0.2273, 0.9626, 0.2974], ["Zr", 0.7776, 0.699, 0.0354], ["Zr", 0.9712, 0.1617, 0.1801], ["O", 0.0462, 0.7411, 0.083], ["O", 0.0782, 0.3042, 0.1867], ["O", 0.2316, 0.7945, 0.629], ["O", 0.5408, 0.3057, 0.6713], ["O", 0.4626, 0.9106, 0.1969], ["O", 0.5222, 0.5158, 0.4371], ["Zr", 0.7554, 0.7295, 0.3432], ["Si", 0.9859, 0.4057, 0.1824], ["O", 0.1458, 0.3729, 0.3861], ["O", 0.0432, 0.9463, 0.4254], ["O", 0.4756, 0.481, 0.2179], ["O", 0.4369, 0.1072, 0.0463], ["O", 0.2015, 0.5679, 0.6658], ["Zr", 0.986, 0.3654, 0.4457], ["O", 0.2612, 0.6126, 0.4759], ["Si", 0.5875, 0.8683, 0.2013], ["Si", 0.1994, 0.6735, 0.575], ["O", 0.3404, 0.3554, 0.6141], ["Si", 0.4263, 0.2521, 0.6278], ["O", 0.4427, 0.6582, 0.0611], ["Si", 0.8731, 0.1852, 0.6166], ["O", 0.3178, 0.5059, 0.9173], ["O", 0.4366, 0.1867, 0.5117], ["O", 0.8094, 0.4624, 0.8217], ["O", 0.2319, 0.6307, 0.0863], ["Zr", 0.2496, 0.4414, 0.5087], ["O", 0.2627, 0.4052, 0.165], ["O", 0.7279, 0.5663, 0.3825], ["Zr", 0.3722, 0.4878, 0.0804], ["O", 0.045, 0.8994, 0.8909], ["O", 0.8471, 0.0299, 0.8366], ["O", 0.9359, 0.5027, 0.5176], ["O", 0.8622, 0.6948, 0.8748], ["O", 0.3489, 0.3898, 0.3773], ["O", 0.2566, 0.9935, 0.7953], ["O", 0.7798, 0.849, 0.6675], ["Si", 0.476, 0.4295, 0.3402], ["O", 0.2773, 0.1871, 0.9065], ["O", 0.027, 0.9826, 0.2042], ["Si", 0.1044, 0.0028, 0.3188], ["O", 0.7402, 0.6328, 0.7128], ["O", 0.6871, 0.464, 0.5812], ["O", 0.7008, 0.1001, 0.9792], ["Zr", 0.2346, 0.2841, 0.2707], ["O", 0.1087, 0.3543, 0.5827], ["O", 0.813, 0.5391, 0.0433], ["Zr", 0.9297, 0.9051, 0.5365], ["O", 0.0719, 0.5662, 0.9448]]}, "run_times": ["r²SCAN and HSE06 on the channel in our DFT code, 2 runs (3 to 12 atoms): 17 to 235 s each on 16 vCPUs (AMD EPYC, Intel Xeon).", "melt, quench and vibrations of the glass with PET-MAD, 6 runs (108 atoms): 3,154 to 3,234 s each on 4 vCPUs (AMD EPYC).", "r²SCAN relaxation of the glass in our DFT code, 6 runs (108 atoms): 109 to 678 s each on 16 vCPUs (AMD EPYC, Intel Xeon).", "levels of the glass in our DFT code, once with HSE06 and twice with dielectric-dependent PBE0, 6 runs (108 atoms): 219 to 726 s each on 16 vCPUs (AMD EPYC, Intel Xeon).", "melt and quench of the film with PET-MAD, 16 runs (156 atoms): 1,976 to 2,989 s each on 4 vCPUs (AMD EPYC).", "relaxation of the sheet on the film with PET-MAD and D3, 16 runs (192 atoms): 530 to 849 s each on 4 vCPUs (AMD EPYC).", "r²SCAN+rVV10 relaxation of the stack in our DFT code, 16 runs (192 atoms): 101 to 195 s each on 16 vCPUs (AMD EPYC, Intel Xeon)."]}